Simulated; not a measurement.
{"formula": "TlNiAtO6", "space_group": "P312", "property": "band gap", "method": {"name": "HSE06, without phonons or spin–orbit coupling", "program": "dft", "known_error": "In our tests HSE06 and r²SCAN disagreed on which magnets are half-metals, as on Co₂MnSi and Co₂FeSi, and we have no test of one spin's gap against measurement."}, "notes": ["HSE06 exaggerates a metal's splitting of the spins, and can make a half-metal of one that really has no such gap, or no moments.", "The calculation keeps the crystal's symmetry, so it could miss a gap that needs orbitals or charges to order, or atoms to pair.", "The remaining notes are on the crystal's structure and ground state.", "Nearly all the compounds of At from which the hull is built are copies of like elements' compounds, so a missing competing phase is likelier than usual.", "Spin–orbit coupling, left out unless a result names it, is strong in At. In our r²SCAN tests it raised four astatides' formation energies by 0.2 eV per At atom, lowered KAtF₄'s by as much, and narrowed the astatides' gaps by up to 0.9 eV.", "r²SCAN+U can choose the wrong magnetic order, or give one to a crystal that really has none."], "caution": "The crystal's structure or ground state is in some doubt; see the notes after the results.", "structure": {"cell": {"a": 5.27, "c": 4.775}, "sites": [["Tl", "1a", 0, 0, 0], ["Ni", "1d", "1/3", "2/3", 0.5], ["At", "1f", "2/3", "1/3", 0.5], ["O", "6l", 0.36, 0.003, 0.7309]], "relaxed_in": "r²SCAN+U (U = 2.4 eV on Ni)", "starting_structure": "a guess, made by putting other elements into another crystal's structure, with its cell estimated from like compounds, by learned potentials and a fit to DFT's volumes"}, "values": {"band_gap_eV": 0.0, "gap_of_one_spin_eV": 0.53, "sizes_of_the_largest_moments_within_atomic_spheres_μB": {"Ni": 1.7}}, "ground_state": {"method": "r²SCAN+U", "program": "dft", "energy_above_hull_meV_per_atom": 90, "band_gap_eV": 0.0, "band_gap_with_spin_orbit_eV": 0.0, "magnetic_order": "ferromagnetic", "kind_of_order_is_decided_in_this_method": false}, "notes_on_the_results": {"notes": ["The valence and conduction bands overlap, by at least 0.08 eV.", "It is a half-metal in HSE06: the minority spin has a gap of 0.53 eV, with the Fermi level about 0.4 eV above the gap's lower edge.", "In r²SCAN+U it isn't a half-metal.", "The remaining notes are on the crystal's structure and ground state.", "The magnetic order is undecided, since the lowest states are too close to rank with confidence.", "The crystal comes out as a metal with its U, which suits insulators: a U favours moments, and an order of charges or orbitals that would open a gap can be missed."]}, "run_times": {"this_property": ["HSE06 single point with band energies, 2 runs (9 atoms, 150 k-points, bands at 5 k-points, spin-polarised): 93 s to 1.8 min each on 16 vCPUs (Intel Xeon).", "PBEsol+U single point, 2 runs (9 atoms, 3×3×3 k-mesh, spin-polarised): 4 s each on 4 vCPUs (AMD EPYC).", "PBEsol+U search for the lowest filling of the orbitals (9 atoms, 3×3×3 k-mesh, spin-polarised, light settings): 3 s on 4 vCPUs (AMD EPYC).", "Together these used 55 vCPU-minutes."]}}